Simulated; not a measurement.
{"title": "The residual resistivity of TiAl (L10) with O between the sites, 11.8 for each 100 of all its sites", "composition, at.%": {"Ti": 44.7, "Al": 44.7, "O": 10.5}, "the perfect crystal": "TiAl (L10), P4/mmm (123)", "series": ["The residual resistivity of TiAl (L10) with O between the sites", "The residual resistivity of TiAl (L10) with defects, about 12 for each 100 of all the crystal's sites", "The residual resistivity of conductors with O between the sites, about 12 for each 100 of all the crystal's sites"], "method": "The Kubo–Greenwood formula, summed by our own script on the levels and velocities of plane-wave PAW DFT in VASP 6.6.1, in r²SCAN, PBEsol and LDA, all on structures that PBEsol relaxed at 520 eV on 2×2×2 k-points. Each method has one self-consistent run on each cell, on 8 other inequivalent k-points, at 400 eV, with a Gaussian smearing of 0.1 eV and the PBE PAW datasets O, Al and Ti_pv. The runs have no spin, and no moments were tried. A periodic cell conducts perfectly by itself, so each one's conductivity, as a mean over directions, was summed with an added scattering rate η of 0.1 to 0.5 eV (a Lorentzian's half width), and fitted to 1/(ρ + aη) + cη. The result is the cells' mean ρ, and the extrapolation is our own. The atoms are at rest, so it leaves out phonons, as well as grain boundaries, surfaces, spin–orbit coupling and localisation beyond the cell.", "structures found by": "Three supercells of different shapes each had 102 Ti and 102 Al sites. In each, 24 O atoms were put at random, but at least 2.45 Å apart, on images of one place. That place is the lowest that the learned potential PET-MAD found for a lone one, by relaxing it from 6 holes and points between neighbours. Each cell was shaken and relaxed on PET-MAD, and PBEsol then relaxed its atoms and its cell. The disorder is frozen in, and wasn't annealed. We didn't calculate whether the crystal would hold so much, or would hold it in this form, so a real film may instead have other defects, clusters or a second phase.", "our tests": "We compared about 680 of our results with about 3 defects for each 100 sites, in PBEsol, with the dilute limit by another method and program, which they needn't match exactly. In hosts with ample carriers, about 530 defects with no spin gave a median of 0.99 times that limit, with four fifths between 0.78 and 1.22 times, and all between 0.3 and 2.5. Another 70 weak scatterers, whose limit is under 5 µΩ·cm, gave 0.8 to 2.3 times, and 34 that were run with spin 0.2 to 1.9. In semimetals and other hosts with few carriers, 46 gave 0.1 to 3.3 times. That leaves out the cases that we call unresolved and ten whose guests lay in another place, and no larger amount was compared. The functionals share these errors, so their spread is no bound on them.", "lab check": "This method narrowly passed its lab check on crystals. r²SCAN (or PBEsol, for three with moments) was off by a factor of 1.32 on average, where our limit for passing is 1.35, against the measured residual resistivities of 21 crystals with 2 to 26% of vacancies or solutes. It gave 0.6 to 1.3 times the measured value, but 3.5 times for one nitride whose perfect crystal is unstable. It put in the right order all ten pairs that differ only in amount, and whose measured values differ by over 20%. None had interstitials or exchanged atoms, and none was of NiAl, TiN, Ru, Mo, Rh or Ir.", "doubts": ["These cells have no spin, though r²SCAN gives their host or guest moments in some of our other runs. So r²SCAN's value may not be for its own lowest state."], "results": {"r²SCAN": {"the residual resistivity, in µΩ·cm": 112, "the same from each cell alone, µΩ·cm": [116, 105, 117], "the same from η of 0.2 to 0.6 eV, µΩ·cm": 115, "the same for the perfect crystal, which should give zero, µΩ·cm": 2.1, "states at the Fermi level, per eV and atom": 0.64, "the perfect crystal's states there": 0.75}, "PBEsol": {"the residual resistivity, in µΩ·cm": 107, "the same from each cell alone, µΩ·cm": [111, 100, 110], "the same from η of 0.2 to 0.6 eV, µΩ·cm": 110, "the same for the perfect crystal, which should give zero, µΩ·cm": 2.7, "states at the Fermi level, per eV and atom": 0.71, "the perfect crystal's states there": 0.89}, "LDA": {"the residual resistivity, in µΩ·cm": 106, "the same from each cell alone, µΩ·cm": [110, 98.9, 109], "the same from η of 0.2 to 0.6 eV, µΩ·cm": 109, "the same for the perfect crystal, which should give zero, µΩ·cm": 2.8, "states at the Fermi level, per eV and atom": 0.72, "the perfect crystal's states there": 0.91}}, "the methods' range, as % of their mean": 6, "the resistivity over the number of defects for each 100 of all the sites, µΩ·cm": {"r²SCAN": 9.5, "PBEsol": 9.1, "LDA": 9.0}, "the relaxed cells, in PBEsol": {"density, g/cm³": 3.96, "the perfect crystal's density, g/cm³": 3.94, "swelling over the perfect crystal with as many sites, % by volume (unsure by 0.5 points or more)": 4.6, "a guest's mean number of host atoms within 1.25 times its distance from the second nearest": {"Al": 1.2, "Ti": 4.0}, "the largest principal strain of any cell against the perfect crystal, at equal volumes, % (unsure by up to 2 points)": 1.4, "rms move of the atoms from their sites, Å": 0.13, "shortest and typical distance from an atom of the first element to the nearest of the second, Å": {"O–O": [2.69, 2.96], "O–Al": [1.81, 1.84], "O–Ti": [2.01, 2.05], "Al–Al": [2.71, 2.78], "Al–Ti": [2.64, 2.79], "Ti–Ti": [2.71, 2.78]}}, "the first cell": {"vectors, Å": [[0.001, 11.251, -8.329], [-14.089, -2.819, -4.172], [-5.628, 8.441, 12.499]], "atoms, Å": [["O", -8.46, 8.45, -1.66], ["O", -5.6, 11.21, 2.66], ["O", -8.43, 8.41, 2.43], ["O", -16.88, 14.01, -2.49], ["O", -5.65, 2.78, 1.49], ["O", -8.43, 16.86, 2.52], ["O", -14.07, 0.02, -2.58], ["O", -2.84, 5.71, -2.57], ["O", -14.09, 8.44, -1.61], ["O", -5.53, 14.06, 1.61], ["O", -16.87, 14.07, 1.68], ["O", -5.6, 11.25, -6.92], ["O", -2.8, 2.84, -1.8], ["O", -8.42, 5.6, 6.74], ["O", -16.87, 2.78, 1.65], ["O", -14.07, 8.45, 2.56], ["O", -8.42, 8.39, 6.83], ["O", -11.27, 11.24, 2.64], ["O", -11.38, 16.83, 1.6], ["O", -8.5, 14.04, -1.52], ["O", -16.88, 5.51, 5.73], ["O", -11.23, 5.61, 2.6], ["O", -8.5, 11.28, -5.71], ["O", -16.87, 8.47, 2.61], ["Al", -16.86, 2.74, 3.99], ["Al", -16.88, 5.69, -0.01], ["Al", -16.87, 5.55, 3.9], ["Al", -16.92, 16.91, 0.09], ["Al", -16.89, 8.43, -0.05], ["Al", -16.92, 8.51, 4.44], ["Al", -16.84, 11.2, -4.26], ["Al", -16.89, 11.16, -0.01], ["Al", -16.89, 11.34, 4.24], ["Al", -16.84, 14.05, -0.14], ["Al", -14.04, 0.02, -4.42], ["Al", -14.09, 11.27, -8.24], ["Al", -14.15, 2.9, -4.22], ["Al", -14.03, 2.8, -0.07], ["Al", -14.03, 2.79, 4.12], ["Al", -14.07, 5.66, -8.34], ["Al", -14.11, 5.68, -4.2], ["Al", -14.04, 5.59, 0.03], ["Al", -14.06, 5.58, 4.18], ["Al", -14.16, 5.59, 8.27], ["Al", -14.1, 8.48, -8.37], ["Al", -14.08, 8.45, -4.33], ["Al", -14.1, 8.44, 0.2], ["Al", -14.06, 8.46, 4.43], ["Al", -14.13, 8.43, 8.28], ["Al", -14.07, 11.22, -4.2], ["Al", -14.05, 11.28, 0.07], ["Al", -14.12, 11.3, 4.27], ["Al", -14.04, 14.04, -0.02], ["Al", -14.12, 14.08, 4.19], ["Al", -11.26, -0.01, -4.26], ["Al", -11.3, 0.04, -0.06], ["Al", -11.31, 2.84, -4.21], ["Al", -11.29, 2.83, -0.08], ["Al", -11.22, 14.01, -4.16], ["Al", -11.28, 5.65, -8.18], ["Al", -11.29, 5.66, -4.21], ["Al", -11.28, 5.63, -0.17], ["Al", -11.28, 5.6, 4.43], ["Al", -11.3, 5.59, 8.09], ["Al", -11.28, 8.45, -8.35], ["Al", -11.28, 8.46, -4.2], ["Al", -11.27, 8.43, 0.1], ["Al", -11.26, 8.44, 4.32], ["Al", -11.32, 8.46, 8.33], ["Al", -11.3, 11.24, -4.17], ["Al", -11.25, 11.22, -0.11], ["Al", -11.28, 11.27, 4.46], ["Al", -11.31, 13.96, 0.03], ["Al", -11.28, 14.12, 4.21], ["Al", -8.54, 0.02, -0.22], ["Al", -8.47, 2.85, -4.2], ["Al", -8.53, 2.78, -0.12], ["Al", -8.42, 2.84, 4.04], ["Al", -8.47, 5.67, -4.19], ["Al", -8.48, 5.59, -0.03], ["Al", -8.4, 5.55, 4.07], ["Al", -8.39, 16.85, 0.23], ["Al", -8.46, 8.49, -8.34], ["Al", -8.48, 8.42, -4.3], ["Al", -8.43, 8.43, 0.16], ["Al", -8.44, 8.41, 4.28], ["Al", -8.43, 8.42, 8.66], ["Al", -8.44, 11.24, -3.88], ["Al", -8.44, 11.22, 0.12], ["Al", -8.42, 11.27, 4.28], ["Al", -8.46, 11.27, 8.18], ["Al", -8.49, 14.05, 0.31], ["Al", -8.41, 14.03, 4.22], ["Al", -8.47, 16.88, 4.4], ["Al", -5.74, -0.04, -0.41], ["Al", -5.63, 2.85, -4.17], ["Al", -5.73, 2.81, -0.35], ["Al", -5.64, 14.02, -4.05], ["Al", -5.68, 5.65, -4.21], ["Al", -5.61, 5.67, -0.08], ["Al", -5.68, 5.57, 4.13], ["Al", -5.58, 5.64, 8.31], ["Al", -5.69, 8.4, -8.22], ["Al", -5.65, 8.48, -4.21], ["Al", -5.59, 8.43, 0.02], ["Al", -5.59, 8.4, 4.23], ["Al", -5.6, 8.43, 8.34], ["Al", -5.58, 11.28, -4.05], ["Al", -5.62, 11.18, -0.15], ["Al", -5.58, 11.29, 4.48], ["Al", -5.69, 11.27, 8.4], ["Al", -5.57, 13.99, -0.22], ["Al", -5.61, 14.11, 4.38], ["Al", -5.59, 16.86, 4.2], ["Al", -2.79, 0.01, -0.04], ["Al", -2.85, 2.84, 0.1], ["Al", -2.81, 2.78, 4.1], ["Al", -2.83, 5.67, -4.42], ["Al", -2.83, 5.68, 0.16], ["Al", -2.81, 5.64, 3.96], ["Al", -2.81, 8.52, -4.23], ["Al", -2.8, 8.42, -0.03], ["Al", -2.8, 11.27, -4.21], ["Al", -2.79, 11.22, -0.02], ["Al", -19.68, 16.84, -0.03], ["Al", -14.07, 2.85, -8.33], ["Ti", -15.42, 15.43, -2.03], ["Ti", -15.5, 7.01, 2.06], ["Ti", -15.49, 7.02, 6.23], ["Ti", -9.92, -1.4, -2.13], ["Ti", -15.51, 9.91, 2.08], ["Ti", -15.51, 9.9, 6.26], ["Ti", -15.41, 12.57, -2.03], ["Ti", -15.45, 12.66, 2.16], ["Ti", -9.88, 4.27, -6.18], ["Ti", -15.47, 15.51, 2.16], ["Ti", -12.68, 1.45, -2.14], ["Ti", -12.65, 12.66, -6.23], ["Ti", -12.71, 4.24, -2.18], ["Ti", -12.63, 4.16, 2.04], ["Ti", -12.66, 15.4, -2.08], ["Ti", -12.69, 7.07, -6.28], ["Ti", -12.67, 7.04, -2.2], ["Ti", -12.66, 6.99, 2.02], ["Ti", -12.71, 7.01, 6.25], ["Ti", -12.82, 6.99, 10.34], ["Ti", -12.66, 9.87, -6.3], ["Ti", -12.7, 9.86, -2.17], ["Ti", -12.67, 9.89, 2.04], ["Ti", -12.69, 9.88, 6.26], ["Ti", -7.14, 1.42, -2.18], ["Ti", -12.68, 12.63, -2.13], ["Ti", -12.69, 12.67, 2.13], ["Ti", -7.07, 4.27, -6.26], ["Ti", -12.76, 15.41, 2.13], ["Ti", -7.08, 7.06, -6.26], ["Ti", -9.93, 1.42, -2.21], ["Ti", -9.91, 1.41, 1.96], ["Ti", -9.88, 4.23, -2.2], ["Ti", -9.85, 4.16, 1.96], ["Ti", -9.87, 4.16, 6.16], ["Ti", -9.87, 7.07, -6.29], ["Ti", -9.88, 7.03, -2.18], ["Ti", -9.84, 6.95, 1.96], ["Ti", -9.84, 7.01, 6.17], ["Ti", -9.92, 18.22, 2.06], ["Ti", -9.91, 9.87, -6.35], ["Ti", -9.91, 9.82, -2.18], ["Ti", -9.87, 9.86, 2.04], ["Ti", -9.84, 9.85, 6.21], ["Ti", -4.25, 1.39, -2.14], ["Ti", -9.88, 12.62, -2.15], ["Ti", -9.85, 12.66, 2.11], ["Ti", -9.87, 12.7, 6.25], ["Ti", -9.92, 15.45, 2.12], ["Ti", -4.25, 7.06, -6.22], ["Ti", -7.07, 1.35, 1.94], ["Ti", -7.09, 4.26, -2.12], ["Ti", -7.07, 4.19, 1.97], ["Ti", -7.03, 15.41, -2.1], ["Ti", -7.04, 7.02, -2.17], ["Ti", -6.96, 6.95, 1.98], ["Ti", -7.01, 6.99, 6.16], ["Ti", -6.94, 7.02, 10.39], ["Ti", -7.07, 9.89, -6.27], ["Ti", -7.0, 9.81, -2.17], ["Ti", -6.95, 9.83, 2.02], ["Ti", -7.0, 9.83, 6.18], ["Ti", -6.98, 9.83, 10.41], ["Ti", -7.03, 12.62, -2.05], ["Ti", -6.99, 12.64, 2.06], ["Ti", -7.03, 12.68, 6.3], ["Ti", -1.43, 4.32, -2.06], ["Ti", -6.97, 15.44, 2.15], ["Ti", -7.03, 15.53, 6.3], ["Ti", -1.39, 9.89, -6.29], ["Ti", -4.23, 12.66, -6.21], ["Ti", -4.23, 4.28, -2.08], ["Ti", -4.28, 4.24, 2.14], ["Ti", -4.24, 15.43, -2.02], ["Ti", -4.26, 7.11, -2.13], ["Ti", -4.22, 7.06, 2.16], ["Ti", -4.24, 7.03, 6.27], ["Ti", -18.3, 15.44, -1.96], ["Ti", -4.21, 9.87, -6.22], ["Ti", -4.17, 9.83, -2.11], ["Ti", -4.17, 9.8, 1.99], ["Ti", -4.22, 9.83, 6.29], ["Ti", -18.28, 7.0, 6.25], ["Ti", -4.15, 12.62, -2.06], ["Ti", -4.18, 12.58, 2.01], ["Ti", -18.31, 9.88, 2.14], ["Ti", -12.71, 1.46, -6.25], ["Ti", -4.17, 15.41, 2.24], ["Ti", -18.28, 12.66, 2.19], ["Ti", -12.69, 7.05, -10.35], ["Ti", -1.42, 1.4, 2.02], ["Ti", -15.51, 1.43, -2.06], ["Ti", -15.43, 12.61, -6.24], ["Ti", -1.42, 7.14, -2.13], ["Ti", -15.49, 4.27, -2.03], ["Ti", -15.4, 4.21, 2.09], ["Ti", -15.49, 7.06, -6.31], ["Ti", -15.5, 7.02, -2.18], ["Ti", -15.47, 9.82, -6.28], ["Ti", -15.51, 9.84, -2.2], ["Ti", -12.67, 9.85, -10.39], ["Ti", -12.71, 4.27, -6.21]]}, "run_times": ["relaxations with the learned potential PET-MAD, and not DFT, 5 runs (59 to 228 atoms): 51 to 112 s each on 4 vCPUs (AMD EPYC).", "PBEsol relaxation, in VASP, 4 runs (204 to 228 atoms): 928 to 6,380 s each on 32 vCPUs (AMD EPYC, Intel Xeon).", "r²SCAN single point with optical matrix elements, in VASP, 6 runs (204 to 228 atoms): 2,212 to 7,207 s each on 32 vCPUs (AMD EPYC, Intel Xeon).", "PBEsol single point with optical matrix elements, in VASP, 6 runs (204 to 228 atoms): 2,200 to 4,911 s each on 32 vCPUs (AMD EPYC, Intel Xeon).", "LDA single point with optical matrix elements, in VASP, 6 runs (204 to 228 atoms): 1,680 to 3,005 s each on 32 vCPUs (AMD EPYC)."]}